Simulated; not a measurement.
{"material": "amorphous SiO₂/largely crystalline HfO₂ with an oxide layer of 75% Te and 25% Ga", "family": "dipole layers between amorphous silica and largely crystalline hafnia", "design": {"dopant": "Ga", "codopant": "Te", "share": 75}, "added_cations_1e14_per_cm2": {"Ga": 1.81, "Te": 5.44}, "method": "Learned potentials made this structure. NEP89 quenched the two films, and PET-MAD relaxed them, and then, with every mass set to 25 u, melted the middle of the stack at 5000 K, held it at 3200 K for 4.5 ps, cooled it to 1400 K in 9 ps and then to 100 K, and relaxed it. r²SCAN at 500 eV (PAW, Γ point, dipole correction) then relaxed it for up to 12 steps, towards 0.12 eV/Å. Atoms tagged 0 stayed where the potentials put them, and those tagged 2 moved as one body. The undoped stacks' and crystalline oxides' values were calculated beforehand in the DFT code, with the same PAW files. A threshold shift is the vacuum step of a blank, which is the same stack with a layer of HfO₂, less this stack's.", "check_against_measurements": "This method missed its check: for six elements, differences between mean shifts were 0.32 V off, where 0.25 was allowed and predicting no change gives 0.44. That supports a large change's direction, and not its size. The other quantities are unchecked. No measured shift was compared for Ga. No measured shift was compared for Te.", "limits": "There is no silicon channel, gate metal or fixed charge, and the layer was put at the interface by hand. The potentials have no explicit long-range electrostatics. PET-MAD's energies favour large dipoles more than r²SCAN's do, so it probably exaggerates differences between layers. The slab's free faces can set its gap. The melt's height is fixed by an assumed volume for each oxide, which the added thickness mostly repeats.", "note": "This is one small glass. Its step scatters from glass to glass by 0.6 to 1.2 V, depending on the layer, so only the mean of many is a prediction. A state's shares are as the DFT code divides it among the atoms, and another division would give other shares.", "zero_of_the_shifts": "The blank only adds HfO₂ to HfO₂, which should shift nothing, yet its vacuum step lies 0.26 ± 0.05 V from that of the stack with no layer, for an unknown cause. So the zero of these shifts is unsure by about that much, and those from the blank were mostly more negative than the measured ones.", "threshold_shift_of_all_cells_V": {"mean": -0.64, "standard_error": 0.068, "cells": 127, "mean_from_the_stack_with_no_layer": -0.374}, "r2SCAN": {"vacuum_step_hafnia_less_silica_eV": -1.057, "slab_gap_eV": 2.895, "highest_filled_state_shares": {"O": 0.75, "Si": 0.03, "Hf": 0.0, "Te": 0.21, "Ga": 0.01}, "lowest_empty_state_shares": {"O": 0.42, "Si": 0.03, "Hf": 0.0, "Te": 0.55, "Ga": 0.0}, "threshold_shift_V": 0.51, "largest_force_left_eV_per_angstrom": 0.091, "dopants": {"Ga": {"effective_coordination_number": 4.36, "oxygen_bond_angstrom": 1.893, "share_of_its_oxygens_on_Si": 0.22, "share_of_its_oxygens_on_Hf": 0.67}, "Te": {"effective_coordination_number": 3.37, "oxygen_bond_angstrom": 1.925, "share_of_its_oxygens_on_Si": 0.4, "share_of_its_oxygens_on_Hf": 0.45}}, "Si_O_Si_bridges": 42, "oxygens_on_one_Si": 12, "O_O_bonds": 0}, "structure_from_the_learned_potentials": {"cell_angstrom": [10.5, 10.5, 30.0], "elements": "O O Si Si O O O O O Si O O O Si Si Si O O Si O Si O O Si O Si O Si O O O O O O O Si Si O Si O Si Si Si O O O Si Si O Si O O O O Si O O Si O O O O O O Si O O O O O Si O Hf O O O O Hf Hf Hf O O O O O Hf O Hf O Hf O O O O Hf Hf O O Hf O O O Hf Hf Hf O O O O Hf O O Hf O O Hf Hf O O O O O O O O Hf O Hf O O O O Hf O O O Hf Hf O Hf O O Hf O Te Te O O Te Ga O O O O O O O O O Te O O Ga O Te Te O", "tags": "01011100010100111110101100111011011000000010000101000001101110110101001122121222111121212111222212121112122211222112112212211112111212212221121211111111111111111111111", "positions_angstrom": [[4.548, 9.423, 6.428], [9.872, 3.452, 9.477], [1.286, 8.733, 9.038], [0.494, 2.393, 9.964], [4.32, 1.635, 12.968], [3.666, 0.583, 10.614], [8.358, 1.677, 8.599], [8.595, 7.397, 7.892], [8.01, 4.345, 7.704], [4.115, 6.225, 10.416], [7.079, 8.586, 5.939], [0.002, 1.214, 10.963], [4.397, 6.359, 8.816], [4.321, 5.8, 7.319], [4.957, 8.202, 12.217], [3.61, 0.388, 12.226], [8.781, 8.296, 10.453], [0.041, 6.656, 14.527], [0.268, 5.047, 14.152], [0.946, 1.65, 8.581], [9.371, 7.213, 9.329], [2.76, 8.645, 8.35], [5.993, 1.293, 9.842], [4.577, 3.175, 12.436], [8.089, 6.135, 5.713], [7.242, 4.876, 6.359], [6.292, 8.538, 11.338], [4.441, 1.788, 9.864], [4.328, 9.577, 12.807], [6.336, 0.711, 5.457], [3.868, 7.666, 11.153], [2.697, 5.475, 10.665], [6.229, 2.314, 7.496], [5.318, 7.251, 13.477], [3.244, 4.016, 12.808], [0.662, 1.818, 6.97], [0.393, 9.435, 6.363], [3.767, 2.085, 8.431], [6.037, 2.273, 5.898], [2.039, 2.406, 6.394], [8.977, 3.139, 8.168], [6.831, 1.205, 8.497], [0.79, 10.474, 11.611], [0.237, 0.528, 6.064], [6.647, 10.227, 7.876], [4.456, 2.57, 5.758], [3.451, 2.866, 7.013], [7.767, 7.995, 11.695], [1.895, 8.942, 5.921], [2.091, 4.435, 11.733], [9.952, 2.892, 6.885], [6.951, 3.549, 5.387], [3.434, 4.455, 7.295], [9.718, 8.455, 5.77], [8.378, 7.651, 6.305], [4.511, 3.092, 10.795], [1.614, 3.176, 10.812], [3.227, 8.516, 6.776], [10.277, 9.779, 12.675], [0.875, 4.992, 12.653], [2.029, 0.385, 12.572], [3.613, 6.975, 6.449], [5.959, 3.629, 13.043], [7.753, 6.411, 12.051], [6.135, 9.835, 6.378], [9.004, 5.769, 9.893], [0.512, 7.299, 9.214], [8.027, 8.715, 13.172], [0.296, 9.447, 7.976], [5.799, 5.492, 6.753], [5.89, 6.737, 14.904], [1.296, 9.459, 10.474], [1.412, 0.162, 23.083], [5.247, 8.917, 22.604], [1.279, 5.447, 18.971], [0.043, 0.166, 24.556], [9.166, 6.767, 20.373], [9.249, 1.912, 24.184], [1.411, 7.163, 23.082], [9.249, 8.911, 24.186], [6.511, 4.014, 17.053], [1.419, 7.229, 16.968], [3.944, 6.942, 17.627], [9.358, 4.273, 14.297], [5.292, 7.166, 24.562], [4.669, 8.934, 17.232], [8.104, 0.162, 24.612], [5.14, 5.369, 20.541], [2.524, 1.912, 22.8], [0.016, 5.196, 20.452], [9.264, 6.048, 17.043], [4.111, 3.782, 19.927], [0.044, 7.165, 24.557], [8.103, 3.663, 24.61], [3.996, 8.911, 24.187], [6.66, 7.163, 23.088], [6.394, 3.704, 21.038], [10.496, 5.418, 22.599], [2.175, 0.092, 19.225], [7.772, 1.913, 22.8], [0.892, 8.937, 18.942], [8.446, 8.707, 19.101], [8.258, 4.495, 16.009], [1.411, 3.663, 23.083], [4.893, 8.966, 20.517], [8.103, 7.162, 24.613], [5.292, 0.164, 24.561], [7.772, 5.414, 22.799], [6.109, 1.7, 18.78], [5.134, 2.144, 20.458], [7.774, 8.912, 22.8], [5.292, 3.664, 24.562], [3.996, 5.412, 24.188], [5.942, 9.132, 18.747], [1.118, 1.75, 18.81], [3.997, 1.911, 24.189], [7.533, 0.058, 19.105], [1.202, 3.597, 21.066], [10.497, 8.917, 22.6], [5.246, 5.417, 22.605], [4.222, 2.507, 16.444], [0.043, 3.664, 24.555], [2.851, 3.663, 24.61], [3.838, 6.929, 20.424], [9.757, 3.331, 16.937], [10.444, 2.055, 20.445], [3.837, 0.496, 20.342], [6.661, 0.162, 23.089], [6.366, 0.062, 20.923], [8.044, 1.112, 12.834], [6.368, 7.328, 20.946], [2.852, 0.162, 24.611], [2.203, 7.19, 19.034], [10.496, 1.917, 22.598], [2.525, 8.913, 22.796], [1.132, 0.087, 20.965], [9.248, 5.412, 24.185], [6.66, 3.663, 23.088], [5.245, 1.918, 22.604], [6.342, 1.855, 16.706], [1.478, 1.811, 15.949], [2.851, 7.162, 24.61], [10.114, 8.805, 20.454], [2.524, 5.413, 22.798], [1.112, 3.419, 16.958], [7.41, 4.98, 10.785], [7.301, 5.983, 15.012], [5.815, 7.975, 15.941], [10.236, 7.458, 16.255], [7.652, 2.946, 13.342], [7.795, 0.606, 17.235], [5.238, 0.18, 16.149], [1.118, 7.275, 20.905], [6.221, 5.942, 18.796], [9.379, 3.632, 19.973], [3.448, 8.935, 19.04], [4.814, 5.591, 15.477], [1.284, 4.459, 15.287], [5.4, 5.61, 11.138], [8.852, 10.283, 13.821], [9.198, 0.373, 20.198], [7.5, 2.654, 15.174], [7.573, 7.119, 19.516], [8.363, 3.742, 11.852], [4.841, 5.15, 17.329], [3.312, 1.046, 15.664], [2.95, 10.34, 17.136]]}, "structure_after_r2SCAN": {"cell_angstrom": [10.5, 10.5, 30.0], "elements": "O O Si Si O O O O O Si O O O Si Si Si O O Si O Si O O Si O Si O Si O O O O O O O Si Si O Si O Si Si Si O O O Si Si O Si O O O O Si O O Si O O O O O O Si O O O O O Si O Hf O O O O Hf Hf Hf O O O O O Hf O Hf O Hf O O O O Hf Hf O O Hf O O O Hf Hf Hf O O O O Hf O O Hf O O Hf Hf O O O O O O O O Hf O Hf O O O O Hf O O O Hf Hf O Hf O O Hf O Te Te O O Te Ga O O O O O O O O O Te O O Ga O Te Te O", "tags": "01011100010100111110101100111011011000000010000101000001101110110101001122121222111121212111222212121112122211222112112212211112111212212221121211111111111111111111111", "positions_angstrom": [[4.548, 9.423, 6.428], [9.873, 3.469, 9.465], [1.286, 8.733, 9.038], [0.459, 2.381, 9.945], [4.215, 1.693, 12.949], [3.636, 0.609, 10.576], [8.358, 1.677, 8.599], [8.595, 7.397, 7.892], [8.01, 4.345, 7.704], [4.005, 6.226, 10.399], [7.079, 8.586, 5.939], [-0.083, 1.215, 10.928], [4.397, 6.359, 8.816], [4.321, 5.8, 7.319], [4.866, 8.273, 12.109], [3.535, 0.448, 12.18], [8.744, 8.355, 10.405], [-0.307, 6.591, 14.3], [-0.075, 4.986, 13.951], [0.946, 1.65, 8.581], [9.371, 7.226, 9.333], [2.76, 8.645, 8.35], [5.987, 1.311, 9.839], [4.47, 3.252, 12.442], [8.089, 6.135, 5.713], [7.242, 4.876, 6.359], [6.188, 8.602, 11.205], [4.441, 1.812, 9.863], [4.246, 9.628, 12.742], [6.336, 0.711, 5.457], [3.768, 7.693, 11.078], [2.571, 5.495, 10.623], [6.229, 2.314, 7.496], [5.221, 7.328, 13.362], [3.1, 4.061, 12.773], [0.662, 1.818, 6.97], [0.393, 9.435, 6.363], [3.767, 2.085, 8.431], [6.037, 2.273, 5.898], [2.039, 2.406, 6.394], [8.977, 3.139, 8.168], [6.831, 1.205, 8.497], [0.706, 10.486, 11.594], [0.237, 0.528, 6.064], [6.647, 10.227, 7.876], [4.456, 2.57, 5.758], [3.451, 2.866, 7.013], [7.673, 8.096, 11.608], [1.895, 8.942, 5.921], [1.962, 4.432, 11.675], [9.952, 2.892, 6.885], [6.951, 3.549, 5.387], [3.434, 4.455, 7.295], [9.718, 8.455, 5.77], [8.378, 7.651, 6.305], [4.484, 3.112, 10.802], [1.612, 3.124, 10.777], [3.227, 8.516, 6.776], [10.21, 9.855, 12.722], [0.647, 4.903, 12.505], [1.956, 0.438, 12.513], [3.613, 6.975, 6.449], [5.78, 3.732, 13.165], [7.608, 6.514, 11.959], [6.135, 9.835, 6.378], [9.022, 5.802, 9.94], [0.512, 7.299, 9.214], [7.889, 8.871, 13.062], [0.296, 9.447, 7.976], [5.799, 5.492, 6.753], [5.676, 6.81, 14.815], [1.241, 9.46, 10.477], [0.815, 0.17, 22.883], [4.65, 8.924, 22.403], [0.741, 5.452, 18.758], [-0.554, 0.173, 24.355], [8.608, 6.757, 20.173], [8.652, 1.919, 23.983], [0.814, 7.17, 22.881], [8.652, 8.918, 23.985], [6.14, 4.016, 16.87], [1.002, 7.301, 16.736], [3.496, 6.927, 17.411], [8.976, 4.221, 14.036], [4.695, 7.172, 24.362], [4.19, 8.92, 17.047], [7.506, 0.169, 24.411], [4.565, 5.354, 20.342], [1.927, 1.92, 22.599], [-0.538, 5.196, 20.234], [9.013, 5.953, 16.854], [3.558, 3.775, 19.694], [-0.553, 7.172, 24.356], [7.506, 3.67, 24.41], [3.399, 8.918, 23.986], [6.063, 7.17, 22.888], [5.818, 3.708, 20.836], [9.899, 5.425, 22.398], [1.622, 0.078, 18.993], [7.175, 1.92, 22.599], [0.334, 8.933, 18.725], [7.896, 8.713, 18.937], [7.89, 4.441, 15.875], [0.814, 3.67, 22.882], [4.324, 8.993, 20.326], [7.506, 7.169, 24.412], [4.695, 0.171, 24.36], [7.175, 5.421, 22.598], [5.603, 1.71, 18.584], [4.584, 2.143, 20.242], [7.177, 8.919, 22.599], [4.695, 3.671, 24.362], [3.399, 5.419, 23.988], [5.406, 9.137, 18.586], [0.587, 1.755, 18.592], [3.4, 1.918, 23.988], [6.992, 0.066, 18.935], [0.635, 3.602, 20.859], [9.9, 8.924, 22.399], [4.649, 5.424, 22.404], [3.812, 2.519, 16.227], [-0.554, 3.671, 24.354], [2.254, 3.67, 24.41], [3.274, 6.911, 20.214], [9.387, 3.284, 16.749], [9.897, 2.063, 20.235], [3.28, 0.5, 20.115], [6.064, 0.169, 22.888], [5.786, 0.081, 20.736], [8.013, 1.257, 12.692], [5.797, 7.322, 20.747], [2.254, 0.169, 24.41], [1.668, 7.185, 18.831], [9.899, 1.924, 22.397], [1.928, 8.92, 22.595], [0.582, 0.084, 20.745], [8.651, 5.419, 23.984], [6.063, 3.67, 22.888], [4.648, 1.925, 22.404], [5.933, 1.856, 16.508], [1.078, 1.812, 15.769], [2.254, 7.169, 24.409], [9.571, 8.813, 20.251], [1.927, 5.42, 22.597], [0.731, 3.384, 16.81], [7.216, 5.205, 10.582], [7.09, 6.075, 14.967], [5.497, 8.02, 15.871], [9.822, 7.4, 15.999], [7.501, 3.064, 13.204], [7.34, 0.594, 17.082], [4.784, 0.184, 15.98], [0.562, 7.282, 20.695], [5.691, 5.922, 18.591], [8.835, 3.631, 19.739], [2.903, 8.92, 18.84], [4.568, 5.664, 15.302], [0.875, 4.42, 15.138], [5.237, 5.582, 11.189], [8.713, 10.424, 13.736], [8.642, 0.383, 20.034], [7.221, 2.593, 15.06], [7.012, 7.136, 19.342], [7.892, 3.753, 11.505], [4.432, 5.172, 17.115], [2.913, 1.051, 15.479], [2.504, 10.376, 16.956]]}, "run_times": ["melt and quench of 2 cells with the learned potential PET-MAD, 64 runs (167 atoms): 2,304 to 5,700 s each on 4 vCPUs (AMD EPYC, Intel Xeon).", "r²SCAN relaxation, 128 runs (167 atoms): 124 to 1,288 s each on 16 vCPUs (AMD EPYC, Intel Xeon).", "HSE06 single point, 3 runs (167 atoms): 437 to 602 s each on 16 vCPUs (AMD EPYC)."]}